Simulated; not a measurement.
{"fragment": "CCHCHCHC(C)CHC", "formula": "C8H4", "covered_by": "CN*, 2 in the cell, or 2.0 a nm²", "face": "Ru(0001)", "about": "Part of a network of reactions for the thermal atomic layer deposition of Ru on itself. The slab was cut from the crystal at rev-vdW-DF2's lattice (a = 2.711, c = 4.276 Å), and is 6.4 Å thick, with its lowest 50% of atoms held. In rev-vdW-DF2's tests of this slab with Cl, CO and an adatom, a finer k-mesh than the energies' moved an energy of adsorption by up to 0.01 eV (0.5%), a wider cell (where the site was the same) by 0.01 eV (0.6%), and more held layers by 0.07 eV (3.3%), where the percentages are of those energies' mean size.", "method": "Plane-wave PAW DFT in our DFT code. rev-vdW-DF2 made the structures and vibrations, from starts that learned potentials proposed, and r²SCAN+rVV10, optB88-vdW and RPBE are single points on those structures. optB88-vdW is close kin to rev-vdW-DF2, so their agreement shows little. RPBE has no dispersion, so it binds large fragments too weakly, to the slab and to each other. A star marks what is adsorbed. Energies are electronic, with no zero-point energy unless they say so. PET-MAD ran with D3 dispersion. The slab is Ru64, with its lowest 32 atoms held, in a cell of 1.02 nm² by 25 Å, with a dipole correction. Its k-mesh is 2×2 shifted for structures and 3×3 shifted for energies, which are extrapolated from a Gaussian smearing of 0.2 eV. Each energy had a search for lower electronic states. rev-vdW-DF2's also tested for a magnet, and the other methods have spin only where it found one. In a bond or a structure the slab's atoms are marked (s) and the layer's (l), and z is from the slab's highest atom under the layer alone. Atoms count as bonded within 1.22 times the sum of their covalent radii plus 0.1 Å, and hollows of different stacking aren't told apart. Wavenumbers are with the slab held still, so by the reduced mass the stretch of a bond to one of its atoms is too low, by up to about half where that atom is much the lighter. The layer is held still too, so the stretch of a heavy atom's bond to one of its light atoms can be several times too low. The layer's copies are spectators, and whatever the equation names is added to them. Every structure has that same count, which stay whole on the slab but are arranged anew, and its energy is taken against the layer alone, as its own search arranged it, which needn't be the lowest way. What is added can squeeze the spectators into the rest of a small cell, which can cost more than on a wide face at this coverage. Only a metal atom that is added, bare or in a complex, may bond to spectators, and not if one of its ligands is their like. Any other bond to one counts as another species, and so as another step. Whether such a layer would form, or last at a process's temperature, isn't tested here.", "the_layer_alone_in_rev-vdW-DF2": {"copies_by_their_bonds": {"C to 3 Ru; N to 2 Ru": 2}}, "known_errors": ["Against 9 binding energies of H, O and small molecules on Ru, Rh and Ir, derived from measurements, the mean absolute error was 0.33 eV (29% of the mean size) in rev-vdW-DF2, 0.49 (43%) in r²SCAN+rVV10, 0.33 (29%) in optB88-vdW and 0.29 (25%) in RPBE. In rev-vdW-DF2, all of them were too strong. RPBE's error is mostly that of NH₃ and two alkanes, which it binds too weakly or not at all. In rev-vdW-DF2, 7 differences between them of over 0.2 eV (0.61 on average) were 25% off, and 100% had the right sign. So rev-vdW-DF2 missed our pass mark (0.2 eV and 25%, with differences under 50% off and 85% right in sign). Trends between faces are barely tested. No measured case had a halogen, a precursor or a large ligand, or was on Mo or a compound.", "That check is of clean faces. Among spectators only two values were checked, water's binding among O on Ru and CO's barrier to burning among O on Rh (with 0.44 of a layer, against the measured 0.5), and the mean absolute error was 0.18 eV (20% of the mean size) in rev-vdW-DF2, 0.33 (37%) in r²SCAN+rVV10, 0.18 (21%) in optB88-vdW and 0.27 (30%) in RPBE. These are too few for a pass.", "A lower arrangement may exist. A fragment that is no step's reactant has seldom had such a start.", "Of 161 random states and tops on covered faces, a search twice as long from another seed found one lower by over 0.1 eV for 29 (18%), by 1.12 eV at most, and only a higher one for 25. It found one for 1 of the 2 that had none.", "In 14 random cases with no spin in the narrower cells, VASP's r²SCAN+rVV10 gave the saddles' heights over their two ends within 0.008 eV of this program's on average (1.0% of their mean size), and 0.04 eV at worst."], "search": "The learned potential PET-MAD relaxed 56 starts, and then 32 changes to the lowest. Some were set aside, as it broke up (6 starts). Another learned potential relaxed the lowest again. DFT relaxed 5 of the proposed structures.", "reaction": "8 CH4(g) → CCHCHCHC(C)CHC* + 14 H2(g)", "its_energy_eV": {"covered": {"rev-vdW-DF2": 7.48, "r²SCAN+rVV10": 8.47, "optB88-vdW": 7.65, "RPBE": 10.28, "range": "2.80 eV, 33% of their mean size (0.99 eV without RPBE)", "signs": "agree"}, "clean": {"rev-vdW-DF2": 7.35, "r²SCAN+rVV10": 8.31, "optB88-vdW": 7.54, "RPBE": 10.05}}, "rise_from_the_clean_face_eV": {"rev-vdW-DF2": 0.13, "r²SCAN+rVV10": 0.15, "optB88-vdW": 0.11, "RPBE": 0.23, "range": "0.12 eV, 77% of their mean size (0.04 eV without RPBE)", "signs": "agree"}, "in_rev-vdW-DF2": {"bonded": "C to 3 Ru (×3); C to 1 Ru (×3)", "bonded_on_the_clean_face": "C to 3 Ru (×3); C to 1 Ru (×3)", "bonds_to_the_slab_Å": {"C1–Ru(s)": [1.99, 2.04, 2.07], "C2–Ru(s)": [2.4], "C8–Ru(s)": [2.39], "C9–Ru(s)": [1.97, 1.97, 2.1], "C10–Ru(s)": [2.35], "C12–Ru(s)": [2.03, 2.04, 2.07]}, "own_bonds_Å": {"C1–C2": 1.42, "C2–C4": 1.44, "C4–C6": 1.39, "C6–C8": 1.43, "C8–C9": 1.43, "C8–C10": 1.49, "C10–C12": 1.43}, "bader_charge_e": -1.38, "bader_charges_e": {"C1": -0.48, "C2": -0.07, "C4": 0.01, "C6": 0.0, "C8": -0.04, "C9": -0.45, "C10": -0.07, "C12": -0.49}, "work_function_eV": {"the_layer_alone": 5.67, "with_it": 5.0}, "wavenumbers_cm-1": "103 192 210 242 305 347 376 407 441 466 484 500 531 568 588 704 722 771 795 849 914 941 979 1107 1146 1194 1248 1268 1335 1375 1435 1485 3010 3044 3048 3065", "to_the_nearest_spectators_Å": ["H3–N(l) 3.10", "C6–C(l) 3.44"], "structure_Å": "C1 0.00 0.00 1.28; C2 -0.03 1.00 2.30; H3 -1.03 1.23 2.68; C4 1.01 1.62 3.07; H5 0.61 2.30 3.82; C6 2.40 1.60 3.04; H7 2.90 2.26 3.75; C8 3.26 0.86 2.16; C9 2.79 -0.10 1.22; C10 4.75 0.93 2.15; H11 5.29 1.50 2.91; C12 5.37 -0.02 1.28; Ru(s) -1.40 -0.83 0.05; Ru(s) 1.36 -0.84 0.09; Ru(s) -0.02 1.61 -0.02; Ru(s) 2.73 1.58 -0.05; Ru(s) 4.08 -0.89 -0.04; Ru(s) 5.38 1.59 -0.02; Ru(s) 6.80 -0.79 0.07; N(l) -2.72 3.70 1.88; C(l) 2.90 4.58 1.40"}, "run_times": ["a search for a fragment's layers with the learned potential PET-MAD (92 atoms): 2,597 s on 16 vCPUs (AMD EPYC).", "anneals by molecular dynamics, and relaxations with a learned potential, and not DFT (68 atoms): 94 s on one shared H100.", "relaxations with a learned potential, and not DFT, 2 runs (68 to 80 atoms): 1 to 2 s each on one shared H100.", "rev-vdW-DF2 relaxation of a slab in our DFT code, 9 runs (68 to 80 atoms): 43 to 255 s each on 16 vCPUs (AMD EPYC, Intel Xeon).", "rev-vdW-DF2 single point on a slab in our DFT code, with a search for lower electronic states, 4 runs (68 to 80 atoms): 57 to 932 s each on 16 vCPUs (AMD EPYC, Intel Xeon).", "a search for a fragment's poses with the learned potential PET-MAD (76 atoms): 538 s on 16 vCPUs (AMD EPYC).", "a search for a fragment's poses among spectators with the learned potential PET-MAD (80 atoms): 240 s on 16 vCPUs (Intel Xeon).", "r²SCAN+rVV10 single point on a slab in our DFT code, with a search for lower electronic states, 2 runs (68 to 80 atoms): 317 to 655 s each on 16 vCPUs (Intel Xeon).", "optB88-vdW single point on a slab in our DFT code, with a search for lower electronic states, 2 runs (68 to 80 atoms): 56 to 95 s each on 16 vCPUs (AMD EPYC).", "RPBE single point on a slab in our DFT code, with a search for lower electronic states, 2 runs (68 to 80 atoms): 46 to 97 s each on 16 vCPUs (AMD EPYC, Intel Xeon).", "rev-vdW-DF2 force constants of an adsorbate by finite differences in our DFT code, 2 runs (80 atoms): 800 to 1,382 s each on 16 vCPUs (Intel Xeon)."]}